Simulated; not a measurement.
{"formula": "KZnP", "space_group": "P6_3/mmc", "property": "infrared spectrum", "method": {"name": "r²SCAN, from the harmonic vibrations at Γ and the Born charges", "program": "dft", "known_error": "In our tests of r²SCAN on 200 measured infrared and Raman lines of 41 crystals, half of the frequencies were within 1.6% and nine in ten within 7%, soft ones worst, but no intensity was compared with a measurement."}, "notes": ["By symmetry, the optical modes are 2E2g, seen in Raman spectra alone; 2A2u + 2E1u, seen in infrared spectra alone; and 2B1g + B2u + E2u, seen in neither.", "Only a few kinds of bond are examined in naming a mode's motion, so it may also stretch others.", "The lines are at their harmonic, transverse frequencies. Stability away from Γ wasn't calculated. Intensities are areas, averaged over directions and for a mole of the formula as it's written. A relative one has the largest as 100, and is null where symmetry forbids the line. Brackets give the direction of the field that is absorbed. Only the main shares of the kinetic energy are given.", "The remaining notes are on the crystal's structure and ground state.", "The gap in r²SCAN is typically 20 to 30% too narrow, by our tests."], "structure": {"cell": {"a": 4.061, "c": 10.148}, "sites": [["K", "2a", 0, 0, 0], ["Zn", "2c", "1/3", "2/3", 0.25], ["P", "2d", "1/3", "2/3", 0.75]], "relaxed_in": "r²SCAN", "starting_structure": "a measured one from the Crystallography Open Database"}, "values": {"infrared_active_lines": 4, "strongest_line_cm-1": 323, "its_intensity_km_per_mol": 734, "total_intensity_km_per_mol": 884, "highest_polar_longitudinal_frequency_cm-1": 368, "lines": [{"frequency_cm-1": 60, "symmetry": "E2g", "relative_intensity": null, "raman_active": true, "kinetic_energy": "Zn 70%, P 30%"}, {"frequency_cm-1": 92, "symmetry": "B1g", "relative_intensity": null, "raman_active": false, "kinetic_energy": "Zn 86%"}, {"frequency_cm-1": 93, "symmetry": "E2u", "relative_intensity": null, "raman_active": false, "kinetic_energy": "K 100%"}, {"frequency_cm-1": 108, "symmetry": "E1u (⊥ c)", "relative_intensity": 6, "raman_active": false, "kinetic_energy": "K 71%, Zn 22%"}, {"frequency_cm-1": 149, "symmetry": "A2u (∥ c)", "relative_intensity": 2, "raman_active": false, "kinetic_energy": "K 51%, Zn 46%"}, {"frequency_cm-1": 163, "symmetry": "A2u (∥ c)", "relative_intensity": 12, "raman_active": false, "kinetic_energy": "P 74%, K 20%"}, {"frequency_cm-1": 166, "symmetry": "B2u", "relative_intensity": null, "raman_active": false, "kinetic_energy": "K 100%"}, {"frequency_cm-1": 181, "symmetry": "B1g", "relative_intensity": null, "raman_active": false, "kinetic_energy": "P 86%"}, {"frequency_cm-1": 323, "symmetry": "E1u (⊥ c)", "relative_intensity": 100, "raman_active": false, "kinetic_energy": "P 70%, Zn 30%", "motion": "stretches Zn–P"}, {"frequency_cm-1": 323, "symmetry": "E2g", "relative_intensity": null, "raman_active": true, "kinetic_energy": "P 70%, Zn 30%", "motion": "stretches Zn–P"}]}, "ground_state": {"method": "r²SCAN", "program": "dft", "energy_above_hull_meV_per_atom": 0, "magnetic_order": "none"}, "notes_on_the_results": {"notes": ["The Born charges, as means over directions and each element's atoms, are 1.09 for K, 1.41 for Zn and −2.50 for P. A line's dipole needn't follow from the mean Born charges, since their principal values run from −0.04 to 2.14 for Zn and from −3.09 to −1.34 for P."]}, "run_times": {"this_property": ["r²SCAN DFPT Γ-point phonons, permittivity and Born charges with their ground state (6 atoms, 192 k-points, 1,350-point k-mesh for the density and further k-points of its own for the field's response): 76 s on 16 vCPUs (Intel Xeon)."]}}